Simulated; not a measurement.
{"formula": "K3PuBr6", "space_group": "R-3", "property": "magnetic ground state among collinear orders", "method": {"name": "r²SCAN+U (U = 1 eV on Pu)", "program": "dft", "known_error": "Our tests don't give its error for the magnetic order of a compound of Np or Pu, and it can choose the wrong order, or give one to a crystal that really has none."}, "notes": ["The moments are spins alone, and a site's is that within a sphere whose radius is about 0.4 of its atom's shortest bond.", "A label such as Pu1 counts that element's sites, in the structure's order.", "The values with spin–orbit coupling rest on a further run, with no atom moved and the spins started along c. All the others leave it out. A small change in an actinide's spin doesn't show that the coupling matters little.", "The moments on plutonium are the spins alone, without the orbital moment, which opposes the spin and is usually as large or larger. The real moments on plutonium, and their order, may be quite different, or they may vanish. With five 5f electrons plutonium's real moment is about 1 μB at most, and with six it is zero, so a larger spin here doesn't mean a larger real moment.", "With spin–orbit coupling a gap in r²SCAN+U is usually too narrow, so it needn't be nearer the real one than the gap without."], "caution": "Some of these results are doubtful; see the notes after them.", "structure": {"cell": {"a": 13.339, "c": 15.825}, "sites": [["K", "18f", 0.0501, 0.2719, 0.2014], ["Pu", "3a", 0, 0, 0], ["Pu", "3b", 0, 0, 0.5], ["Br", "18f", 0.0207, 0.1919, 0.4006], ["Br", "18f", 0.0327, 0.188, 0.8916]], "relaxed_in": "r²SCAN+U (U = 1 eV on Pu)", "starting_structure": "a calculated one from the Alexandria database"}, "values": {"magnetic_order": "ferromagnetic", "kind_of_order_is_decided_in_this_method": false, "net_moment_μB_per_formula_unit": 5.0, "magnetisation_T": 0.14, "site_moments_μB": {"Pu1": 4.81, "Pu2": 4.82}, "with_spin_orbit": {"sizes_of_spin_moments_μB": {"Pu": 4.65}, "net_spin_moment_μB_per_formula_unit": 4.86}, "without_it_on_the_same_k_points": {"sizes_of_spin_moments_μB": {"Pu": 4.81}, "net_spin_moment_μB_per_formula_unit": 5.0}}, "ground_state": {"method": "r²SCAN+U", "program": "dft", "energy_above_hull_meV_per_atom": 23}, "notes_on_the_results": {"notes": ["The magnetic order is undecided, since the lowest states are too close to rank with confidence. One of them has opposed spins and no net moment, and the values are for another. The spins lie 7.9 Å or more apart and hardly couple, so they would be paramagnetic at all but the lowest temperatures.", "This is the lowest state found from nine collinear starts. With the full k-points, and relaxed only where that promised a gain, the best other state, in which the share of Pu1–Pu2 pairs that are opposed is all at 7.91 Å, all at 8.12 Å and all at 8.14 Å, lies within 0.1 meV per Pu of it. An order that turns over less often, as with two layers up and two down, or unevenly, as with one spin in four, lies closer to parallel spins, at 0.0 meV per Pu with the full k-points, but isn't counted as the best other state.", "An order of the f orbitals strains the crystal by up to 0.3% and shifts atoms by up to 0.02 Å, which is averaged out in the structure that is given.", "The electrons with a U may settle in several states, and this is the lowest that a search found in this cell. The orbitals with a U have less symmetry than the starting structure, and the atoms were free to follow. A run that starts from free atoms' orbitals, with high parallel spins, ends instead in a metal. That lies 27 meV per atom above the lowest state that a search of the orbitals finds, with both on a starting guess that a learned potential had relaxed and DFT hadn't."]}}